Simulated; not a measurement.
{"material": "amorphous TiO₂", "defect": "Eu in place of Ti", "method": "These results are calculated by density functional theory, in the hybrid HSE06 unless a key names another functional. The film is modelled by 6 periodic cells, with no surface, which were chosen from 8 for a low energy and a wide gap. First the learned potential PET-MAD-S 1.6 quenched them from the melt at about 50 K/ps, with springs to keep hot anions from pairing. r²SCAN then aged each by keeping whichever of over 100 local disturbances lowered it, and r²SCAN+rVV10 relaxed it to zero stress. Plain r²SCAN then relaxed its atoms once more. Each site is a random Ti atom of a cell. The film only relaxes about the defect, and isn't melted or annealed with it, so an impurity that was there during growth may be bonded otherwise. Our plane-wave PAW DFT code relaxed each charge at fixed volume and spin, first in r²SCAN (500 eV) from distorted starts and from the neighbouring charges' structures, and then in HSE06 (450 eV) from the best of those, at Γ. Spin–orbit coupling and zero-point motion are left out. Charged cells have Kumagai and Oba's correction, and vertical levels that of Gake et al., both in our own code, with the film's dielectric constants from perturbation theory in r²SCAN, at Γ in one to three of its cells.", "known_error": "In our tests, mostly on vacancies, H and main-group guests in oxides and nitrides, a site's thermodynamic level in HSE06 moved by 0.05 eV in VASP at the same structures (root mean square), by 0.2 in a cell four times as large, and by 0.2 with 60% more starts, which moved a mean of six sites by 0.1. Most hardly moved, and a few by 1 eV or more. Those starts moved HSE06's vertical levels by 0.4 eV, and formation energies in both HSE06 and r²SCAN by 0.2, apart from two sites in Si₃N₄. Where we compared them, HSE06's gaps of such cells lay from about 1.5 eV under measured ones (SiO₂ and AlN) to about 1 over (Nb₂O₅), so whether a level near an edge is in a real film's gap isn't settled.", "check_against_measurements": "In HSE06, eleven vertical levels in amorphous oxides were 0.9 eV from measured absorption, photoemission and detrapping energies (root mean square), which misses our bar of 0.6, though an absorption also has the attraction that these leave out. The error in a change was 1.2 eV, against 2.1 for predicting none. HSE06's thermodynamic levels in two silicate glasses failed against redox potentials in melts: under 80% of pairs were in order, and changes were worse than predicting none. A melt compensates each charge and these cells don't, and the errors follow the defect's charge, by about 1 eV for each unit.", "warnings": ["Where a relaxed state has an unpaired hole on the film's anions, its spin was only tried parallel to the 4f shell's."], "definitions": "A level is the Fermi level at which two relaxed charges are equal in energy, whatever barrier lies between them. A vertical level keeps the atoms of its first charge, and has no attraction between electron and hole. Each method's edges are its own highest filled and lowest empty levels of the same cell with nothing added. They can be tail states, and they and the film's own traps can lie on the miscoordinated atoms that a fast quench leaves. U is the level at which a charge gains an electron less that at which it loses one. It is given only at sites where every carrier is on or beside the defect, and the spin on the Eu changes in both steps with no bond between anions made or broken, so its mean needn't be the difference of the mean levels. A carrier counts as spread if under about half of it lies in a sphere of 15 atoms' volume. So small a cell can't hold a shallow, hydrogen-like state. A state with no unpaired electron is spin-restricted. Each method has its own state of each charge, which is the lowest that it found, except that one with a spread carrier has to be 0.7 eV lower to count, and one with a carrier trapped elsewhere 0.5 eV. Charges that weren't tried can be lower, as the film itself can trap further carriers. A bond is any contact within 0.45 Å of the covalent radii's sum that no third atom bridges at over 80°. Formation energies have the Fermi level at the method's own valence edge, and exchange atoms with distorted bcc Eu and ω-Ti. They leave out what the glass itself gained, where undoing the defect shows a gain. If the Eu held all the change, its formal valence would be the charge plus 4. An atom's spin or share is that in its Voronoi cell.", "charges_tried": ["0", "−1", "−2"], "site": "3 of 6", "place_angstrom": [3.92, 4.97, 1.14], "bonds_of_the_Ti_that_was_there_in_r2scan": "O at 1.81, O at 1.88, O at 1.93, O at 1.98, O at 2.01, O at 2.30 Å", "the_host_cells_atoms_by_number_of_bonds_in_r2scan": {"O": {"2": 15, "3": 51, "4": 6}, "Ti": {"5": 11, "6": 23, "7": 2}}, "structure_before_relaxing_made_from_the_r2scan_host": {"lattice_angstrom": [[10.487, 0.106, 0.014], [0.114, 10.981, 0.241], [0.017, 0.239, 10.713]], "positions_angstrom": {"O1": [6.76, 10.45, 10.22], "O2": [5.53, 4.83, 2.28], "O3": [4.77, 5.55, 10.15], "O4": [4.25, 8.07, 8.54], "O5": [6.57, 1.28, 1.33], "O6": [2.35, 3.66, 6.35], "O7": [2.44, 10.53, 4.53], "O8": [7.01, 5.62, 9.1], "O9": [0.89, 9.74, 0.11], "O10": [2.96, 9.18, 2.09], "O11": [5.14, 6.14, 7.32], "O12": [2.54, 11.28, 7.85], "O13": [1.26, 11.02, 2.43], "O14": [10.51, 5.24, 1.99], "O15": [5.25, 8.4, 5.93], "O16": [8.03, 5.24, 6.68], "O17": [10.33, 3.77, 10.89], "O18": [1.51, 1.32, -0.18], "O19": [10.34, 4.93, 7.31], "O20": [3.52, 6.74, 1.22], "O21": [10.3, 7.32, 6.8], "O22": [0.78, 2.41, 7.95], "O23": [7.03, 9.34, 4.1], "O24": [3.74, 6.77, 4.85], "O25": [6.07, 3.58, 7.82], "O26": [4.7, 3.18, 0.64], "O27": [0.74, 2.7, 3.22], "O28": [9.84, 6.08, 9.46], "O29": [2.83, 9.12, 6.83], "O30": [0.33, 7.08, 0.6], "O31": [8.21, 10.33, 1.95], "O32": [8.21, 3.77, 2.57], "O33": [4.35, 1.87, 6.59], "O34": [9.52, 1.55, 1.7], "O35": [2.28, 6.34, 6.64], "O36": [9.49, 0.78, 10.05], "O37": [1.32, 7.17, 3.48], "O38": [3.7, 0.89, 0.93], "O39": [1.83, 5.41, 9.43], "O40": [3.73, 10.24, 10.18], "O41": [3.15, 4.97, 3.31], "O42": [10.23, 10.97, 6.58], "O43": [1.46, 1.49, 5.5], "O44": [0.58, 9.13, 5.17], "O45": [6.75, 1.93, 5.93], "O46": [3.51, 2.12, 3.72], "O47": [2.32, 4.02, 0.86], "O48": [6.95, 8.31, 8.52], "O49": [8.75, 9.08, 10.48], "O50": [0.47, 4.95, 4.96], "O51": [6.54, 6.06, 4.81], "O52": [5.69, 9.83, 1.75], "O53": [7.14, 3.56, 0.11], "O54": [5.52, 7.39, 3.0], "O55": [8.14, 7.61, 2.1], "O56": [1.34, 7.93, 8.83], "O57": [5.59, 1.83, 9.49], "O58": [9.43, 2.62, 5.8], "O59": [5.1, 4.12, 5.14], "O60": [5.49, 11.17, 4.68], "O61": [5.88, 7.73, 0.26], "O62": [5.42, 10.62, 7.65], "O63": [3.34, 3.02, 9.01], "O64": [6.24, 2.22, 3.41], "O65": [7.73, 0.83, 7.91], "O66": [9.6, 9.26, 8.29], "O67": [8.37, 7.79, 5.57], "O68": [8.86, 3.25, 8.81], "O69": [8.22, 0.63, 4.18], "O70": [10.38, 9.05, 2.5], "O71": [9.11, 6.4, 3.88], "O72": [7.87, 10.01, 6.6], "Ti73": [10.1, 7.09, 2.41], "Ti74": [6.88, 0.27, 3.06], "Ti75": [0.61, 5.41, 10.81], "Ti76": [2.98, 2.71, 10.76], "Ti77": [8.49, 1.1, 5.98], "Ti78": [5.48, 0.38, 0.22], "Ti79": [4.95, 5.67, 3.89], "Ti80": [7.42, 7.51, 3.91], "Ti81": [9.43, 6.11, 5.74], "Ti82": [3.8, 7.49, 6.71], "Ti83": [4.58, 8.16, 1.65], "Ti84": [1.9, 1.37, 3.67], "Ti85": [1.07, 6.27, 8.04], "Ti86": [3.83, 9.94, 8.34], "Ti87": [7.85, 9.9, 8.75], "Ti88": [0.51, 3.39, 6.18], "Ti89": [2.47, 10.56, 0.81], "Ti90": [1.44, 9.22, 3.44], "Ti91": [6.04, 1.59, 7.64], "Ti92": [1.59, 10.61, 6.23], "Ti93": [5.01, 2.14, 4.78], "Ti94": [0.11, 8.61, 9.93], "Ti95": [6.15, 4.94, 6.49], "Ti96": [5.8, 7.1, 9.22], "Ti97": [2.7, 2.28, 7.46], "Ti98": [9.79, -0.08, 1.13], "Ti99": [6.17, 9.84, 5.77], "Ti100": [9.58, 9.05, 6.4], "Ti101": [9.91, 3.35, 2.09], "Ti102": [5.78, 3.96, 9.72], "Ti103": [6.61, 3.27, 1.87], "Ti104": [2.11, 5.84, 4.5], "Ti105": [8.69, 4.97, 8.52], "Ti106": [7.34, 8.94, 0.95], "Ti107": [10.29, 2.3, 9.58], "Eu108": [3.92, 4.97, 1.14]}}, "gap_in_hse06_ev": 4.27, "gap_in_r2scan_ev": 3.01, "levels": [{"charges": "0/−1", "above_valence_edge_in_hse06_ev": 1.14, "below_conduction_edge_in_hse06_ev": 3.13, "above_valence_edge_in_r2scan_ev": 0.4, "notes_on_hse06": ["Here the spin changes on the atoms beside the Eu, and hardly on the Eu itself."]}, {"charges": "−1/−2", "above_valence_edge_in_hse06_ev": 3.99, "below_conduction_edge_in_hse06_ev": 0.28, "above_valence_edge_in_r2scan_ev": 2.45}], "vertical_levels": [{"from_charge": "0", "to_charge": "−1", "above_valence_edge_in_hse06_ev": 2.8, "below_conduction_edge_in_hse06_ev": 1.47}, {"from_charge": "−2", "to_charge": "−1", "above_valence_edge_in_hse06_ev": 3.23, "below_conduction_edge_in_hse06_ev": 1.04}], "states_in_hse06": [{"charge": "0", "unpaired_electrons": 7, "carriers": "on or beside the defect", "lowest_of_the_charges_tried_at_fermi_levels": "below 1.14 eV", "formation_energy_in_r2scan_ev": 3.24, "bonds_of_the_added_Eu": "O at 2.24, O at 2.26, O at 2.26, O at 2.37, O at 2.38, O at 2.45, O at 2.55, O at 2.85 Å", "atoms_with_most_spin": [{"atom": "Eu108", "spin": 6.01}, {"atom": "O20", "spin": 0.9, "from_the_added_atom_angstrom": 2.4, "bonds": "Ti at 1.91, Eu at 2.37 Å"}], "other_minima": [{"uncorrected_energy_over_this_in_hse06_ev": 0.28, "unpaired_electrons": 7, "carriers": "some trapped elsewhere in the film"}, {"uncorrected_energy_over_this_in_hse06_ev": 0.32, "unpaired_electrons": 7}], "unpaired_electrons_tried_in_either_method": [7], "starts": {"HSE06": 4, "r²SCAN": 12}, "largest_force_ev_per_angstrom": 0.031, "relaxed_positions_of_atoms_that_moved_over_0.15_angstrom": {"O2": [5.62, 4.67, 2.4], "O3": [4.86, 5.63, 9.92], "O6": [2.38, 3.71, 6.11], "O8": [7.11, 5.65, 8.99], "O10": [2.85, 9.21, 1.98], "O11": [5.25, 6.25, 7.27], "O14": [10.65, 5.13, 2.02], "O15": [5.06, 8.56, 5.89], "O16": [8.08, 5.27, 6.52], "O17": [10.16, 3.64, 10.91], "O18": [1.47, 1.24, -0.36], "O20": [3.19, 7.38, 0.32], "O24": [3.77, 6.54, 5.09], "O26": [4.6, 3.26, 0.42], "O34": [9.47, 1.48, 1.88], "O35": [2.34, 6.24, 6.93], "O36": [9.42, 0.86, 10.16], "O37": [1.51, 7.28, 3.37], "O39": [1.84, 5.48, 9.68], "O41": [3.18, 4.84, 3.5], "O47": [2.07, 3.67, 0.86], "O51": [6.47, 6.32, 4.66], "O54": [4.65, 7.06, 2.59], "O55": [7.7, 7.58, 2.13], "O59": [5.28, 4.13, 5.15], "O63": [3.23, 2.97, 8.84], "O71": [9.26, 6.54, 3.84], "Ti73": [10.49, 7.01, 2.52], "Ti75": [0.48, 5.27, 10.85], "Ti80": [7.58, 7.58, 3.95], "Ti83": [4.42, 8.36, 1.41], "Ti85": [1.05, 6.28, 8.21], "Ti89": [2.35, 10.65, 0.73], "Ti104": [2.36, 5.24, 5.06], "Eu108": [3.68, 5.2, 1.13]}}, {"charge": "−1", "unpaired_electrons": 6, "carriers": "on or beside the defect", "lowest_of_the_charges_tried_at_fermi_levels": "above 1.14 eV and below 3.99 eV", "formation_energy_in_r2scan_ev": 3.64, "correction_included_in_hse06_ev": -0.07, "bonds_of_the_added_Eu": "O at 2.22, O at 2.25, O at 2.27, O at 2.27, O at 2.40, O at 2.48, O at 2.53, O at 2.86 Å", "atoms_with_most_spin": [{"atom": "Eu108", "spin": 6.0}], "unpaired_electrons_tried_in_either_method": [6], "starts": {"HSE06": 1, "r²SCAN": 16}, "largest_force_ev_per_angstrom": 0.023, "relaxed_positions_of_atoms_that_moved_over_0.15_angstrom": {"O2": [5.63, 4.64, 2.39], "O3": [4.9, 5.58, 9.86], "O6": [2.39, 3.72, 6.1], "O8": [7.15, 5.65, 8.96], "O9": [0.75, 9.75, 0.18], "O10": [2.87, 9.32, 2.06], "O11": [5.26, 6.24, 7.24], "O14": [10.69, 5.15, 2.02], "O15": [5.05, 8.57, 5.86], "O16": [8.09, 5.26, 6.49], "O17": [10.16, 3.66, 10.92], "O18": [1.46, 1.25, -0.36], "O20": [3.14, 7.23, 0.4], "O24": [3.77, 6.56, 5.07], "O26": [4.61, 3.23, 0.38], "O27": [0.73, 2.66, 3.4], "O30": [0.17, 6.99, 0.61], "O32": [8.35, 3.82, 2.64], "O34": [9.46, 1.51, 1.88], "O35": [2.34, 6.25, 6.92], "O36": [9.41, 0.88, 10.16], "O37": [1.52, 7.3, 3.37], "O39": [1.83, 5.45, 9.65], "O41": [3.18, 4.85, 3.49], "O47": [2.08, 3.66, 0.85], "O51": [6.48, 6.33, 4.62], "O54": [4.66, 7.05, 2.51], "O55": [7.72, 7.6, 2.11], "O59": [5.27, 4.12, 5.14], "O61": [5.85, 7.74, 0.09], "O63": [3.23, 2.97, 8.82], "O67": [8.51, 7.84, 5.57], "O71": [9.27, 6.54, 3.82], "Ti73": [10.5, 7.02, 2.51], "Ti75": [0.48, 5.28, 10.84], "Ti79": [4.92, 5.76, 3.76], "Ti80": [7.59, 7.58, 3.92], "Ti81": [9.57, 6.17, 5.72], "Ti83": [4.22, 8.27, 1.17], "Ti85": [1.05, 6.29, 8.21], "Ti89": [2.34, 10.65, 0.79], "Ti94": [0.0, 8.61, 10.03], "Ti97": [2.71, 2.2, 7.32], "Ti103": [6.76, 3.31, 1.92], "Ti104": [2.38, 5.24, 5.05], "Ti105": [8.72, 4.92, 8.36], "Ti106": [7.18, 8.9, 0.94], "Eu108": [3.7, 5.19, 1.08]}}, {"charge": "−2", "unpaired_electrons": 7, "carriers": "on or beside the defect", "lowest_of_the_charges_tried_at_fermi_levels": "above 3.99 eV", "formation_energy_in_r2scan_ev": 6.09, "correction_included_in_hse06_ev": -0.02, "bonds_of_the_added_Eu": "O at 2.28, O at 2.35, O at 2.39, O at 2.39, O at 2.51, O at 2.51, O at 2.52, O at 2.82 Å", "atoms_with_most_spin": [{"atom": "Eu108", "spin": 6.65}, {"atom": "Ti79", "spin": 0.17, "from_the_added_atom_angstrom": 2.9, "bonds": "O at 1.82, O at 1.90, O at 1.92, O at 1.94, O at 1.96, O at 2.19 Å"}], "other_minima": [{"uncorrected_energy_over_this_in_hse06_ev": -0.31, "unpaired_electrons": 7, "carriers": "some trapped elsewhere in the film"}], "unpaired_electrons_tried_in_either_method": [7], "starts": {"HSE06": 2, "r²SCAN": 14}, "largest_force_ev_per_angstrom": 0.036, "relaxed_positions_of_atoms_that_moved_over_0.15_angstrom": {"O2": [5.69, 4.64, 2.42], "O3": [4.9, 5.59, 9.81], "O6": [2.38, 3.71, 6.15], "O8": [7.18, 5.7, 8.97], "O10": [2.88, 9.35, 2.08], "O11": [5.28, 6.26, 7.23], "O14": [10.67, 5.15, 2.03], "O15": [5.05, 8.58, 5.87], "O16": [8.1, 5.25, 6.5], "O17": [10.12, 3.66, 10.91], "O18": [1.46, 1.24, -0.36], "O20": [3.16, 7.37, 0.35], "O24": [3.76, 6.57, 5.09], "O26": [4.61, 3.23, 0.39], "O27": [0.71, 2.65, 3.43], "O30": [0.18, 6.99, 0.61], "O32": [8.35, 3.79, 2.65], "O34": [9.47, 1.51, 1.87], "O35": [2.37, 6.24, 6.97], "O36": [9.42, 0.87, 10.16], "O37": [1.52, 7.3, 3.35], "O39": [1.84, 5.45, 9.68], "O41": [3.16, 4.82, 3.56], "O47": [1.99, 3.61, 0.87], "O51": [6.48, 6.3, 4.64], "O54": [4.66, 7.09, 2.55], "O55": [7.76, 7.6, 2.13], "O59": [5.26, 4.11, 5.15], "O63": [3.22, 2.97, 8.84], "O71": [9.28, 6.54, 3.84], "Ti73": [10.48, 7.04, 2.52], "Ti75": [0.49, 5.25, 10.86], "Ti79": [4.89, 5.74, 3.75], "Ti80": [7.59, 7.56, 3.94], "Ti81": [9.58, 6.16, 5.74], "Ti83": [4.26, 8.29, 1.2], "Ti85": [1.05, 6.28, 8.24], "Ti89": [2.36, 10.67, 0.79], "Ti104": [2.38, 5.24, 5.1], "Ti105": [8.72, 4.92, 8.37], "Eu108": [3.63, 5.28, 1.13]}}]}